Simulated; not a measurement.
{"formula": "MgPd4Sn2", "space_group": "R-3m", "property": "electric field gradients and quadrupole couplings", "method": {"name": "r²SCAN", "program": "our DFT code", "known_error": "In our tests on 74 crystals, 83 quadrupole couplings of various elements lay typically 10% from the measured ones, and within 25% four times in five, though small ones can be far off."}, "notes": ["The gradients are for atoms at rest. Vzz is the tensor's principal value of largest size. A coupling is the size of eQVzz/h, for the isotope's tabulated quadrupole moment Q (Stone, IAEA, INDC(NDS)-0833, 2021). A site's number counts its element's sites in the structure's order.", "Spin–orbit coupling is left out, which can move the gradients at and beside Sn. In our tests it moved some heavy elements' by next to nothing, and Bi's in Bi₂Se₃ by over half."], "caution": "Some of these results are doubtful; see the notes after them.", "values": {"sites": {"Mg": {"Vzz_1e21_V_per_m2": -0.18, "asymmetry": 0.0, "Vzz_axis": "along c (towards a neighbouring Pd)", "isotope": "25Mg", "quadrupole_coupling_size_MHz": 0.849, "highest_NQR_line_MHz": 0.255}, "Pd1": {"Vzz_1e21_V_per_m2": -0.27, "asymmetry": 0.0, "isotope": "105Pd", "quadrupole_coupling_size_MHz": 4.31, "highest_NQR_line_MHz": 1.29}, "Pd2": {"Vzz_1e21_V_per_m2": -0.06, "asymmetry": 0.0, "isotope": "105Pd", "quadrupole_coupling_size_MHz": 1.02, "highest_NQR_line_MHz": 0.305}, "Sn": {"Vzz_1e21_V_per_m2": 1.36, "asymmetry": 0.0}}}, "structure": {"cell": {"a": 4.46, "c": 21.886}, "sites": [["Mg", "3a", 0, 0, 0], ["Pd", "6c", 0, 0, 0.1246], ["Pd", "6c", 0, 0, 0.3755], ["Sn", "6c", 0, 0, 0.2469]], "relaxed_in": "r²SCAN", "starting_structure": "a calculated one from the Alexandria database"}, "ground_state": {"method": "r²SCAN", "program": "our DFT code", "energy_above_hull_meV_per_atom": 86, "magnetic_order": "none"}, "notes_on_the_results": {"notes": ["The gradient at Pd1 and Pd2 is what is left of large parts that cancel. In our repeats of gradients over 0.3 × 10²¹ V/m² that passed our other checks, our DFT code's and VASP's sizes differed by over a quarter at 3 of 36 sites of Pd and 12 of 55 of Pt.", "At Pd1, Pd2 and Sn, a coarser mesh of k-points may change the gradient by up to a quarter, or by 0.04 × 10²¹ V/m² where it is small."]}, "run_times": {"this_property": ["Our DFT code, r²SCAN single point with electric field gradients (7 atoms, 2,916 k-points): 11 s on 16 vCPUs (AMD EPYC).", "Our DFT code, r²SCAN single point with electric field gradients (7 atoms, 1,372 k-points): 17 s on 4 vCPUs (AMD EPYC).", "Together these used 4.1 vCPU-minutes."]}}